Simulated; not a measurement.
{"formula": "Li4Mg2HgGa", "space_group": "P-4m2", "property": "plasma frequency and Fermi velocity", "method": {"name": "r²SCAN", "program": "The DFT code and BoltzTraP2 26.3.1", "known_error": "In our tests on 28 metals, its plasma frequencies missed the measured ones by 13% in the median and were mostly too high, most of all in the magnets Fe and FeSn, at 1.7 and 2.6 times the measured."}, "notes": ["BoltzTraP2 interpolated the bands from 356 irreducible k-points. The sums over the Fermi surface are at 300 K, without spin–orbit coupling. The plasma frequency is Drude's, unscreened. All electrons are taken to have one mean free path λ, which isn't calculated. Correlations that make electrons heavier are left out."], "values": {"plasma_frequency_eV": 5.99, "rms_fermi_velocity_1e5_m_per_s": 9.12, "resistivity_times_mean_free_path_1e-16_ohm_m2": 12.8, "lowest_plasma_frequency_eV": 5.51, "highest_plasma_frequency_eV": 6.22, "resistivity_times_mean_free_path_along_best_axis_1e-16_ohm_m2": 11.8, "resistivity_times_mean_free_path_along_worst_axis_1e-16_ohm_m2": 15.5}, "structure": {"cell": {"a": 4.633, "c": 6.589}, "sites": [["Li", "1a", 0, 0, 0], ["Li", "1c", 0.5, 0.5, 0.5], ["Li", "2g", 0, 0.5, 0.2576], ["Mg", "2g", 0, 0.5, 0.7414], ["Hg", "1b", 0.5, 0.5, 0], ["Ga", "1d", 0, 0, 0.5]], "relaxed_in": "r²SCAN", "starting_structure": "a calculated one from the Open Quantum Materials Database"}, "ground_state": {"method": "r²SCAN", "program": "dft", "energy_above_hull_meV_per_atom": 7, "magnetic_order": "none"}, "notes_on_the_results": {"notes": ["The plasma frequency is 6.22 eV in the ab plane and 5.51 along c, with a root mean square of 5.99. On their own k-mesh, these sums have 0.29 states per eV and atom at the Fermi level.", "The resistivity times λ is 11.8 × 10⁻¹⁶ Ω m² in the ab plane and 15.5 along c, with a harmonic mean of 12.8."]}, "run_times": {"this_property": ["r²SCAN single point with band energies, 2 runs (8 atoms, 288 k-points): 17 s (bands at 60 k-points) and 20 s (bands at 144 k-points) on 4 vCPUs (Intel Xeon).", "r²SCAN single point with band energies, 3 runs (8 atoms, 288 k-points): from 5 s (bands at 320 k-points) to 9 s (bands at 356 k-points) on 16 vCPUs, summing to 21 s.", "BoltzTraP2, band interpolation and Boltzmann transport, 3 runs (8 atoms, 4 bands): from 8 s (356 irreducible k-points) to 9 s (144 irreducible k-points) on 4 vCPUs (AMD EPYC), summing to 26 s.", "Together these used 9.8 vCPU-minutes."]}}